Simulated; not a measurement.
{"formula": "Cu2TaS4", "space_group": "P-42m", "property": "band gap", "method": {"name": "HSE06, without phonons or spin–orbit coupling", "program": "dft", "known_error": "In our tests HSE06 and r²SCAN disagreed on which magnets are half-metals, as on Co₂MnSi and Co₂FeSi, and we have no test of one spin's gap against measurement."}, "notes": ["HSE06 exaggerates a metal's splitting of the spins, and can make a half-metal of one that really has no such gap, or no moments.", "The calculation keeps the crystal's symmetry, so it could miss a gap that needs orbitals or charges to order, or atoms to pair."], "caution": "The crystal's structure or ground state is in some doubt; see the notes after the results.", "structure": {"cell": {"a": 5.574, "c": 4.801}, "sites": [["Cu", "2e", 0.5, 0, 0], ["Ta", "1a", 0, 0, 0], ["S", "4n", 0.2484, 0.2484, 0.2487]], "relaxed_in": "r²SCAN+rVV10", "starting_structure": "a calculated one from the Alexandria database"}, "values": {"band_gap_eV": 0.0, "gap_of_one_spin_eV": 2.95, "sizes_of_the_largest_moments_within_atomic_spheres_μB": {"Cu": 0.17, "S": 0.13}}, "ground_state": {"method": "r²SCAN+rVV10", "program": "dft", "energy_above_hull_meV_per_atom": 108, "band_gap_eV": 0.0, "band_gap_with_spin_orbit_eV": 0.0, "magnetic_order": "ferromagnetic", "kind_of_order_is_decided_in_this_method": false}, "notes_on_the_results": {"notes": ["It is a half-metal in HSE06: the majority spin has a gap of 2.95 eV, with the Fermi level about 0.3 eV above the gap's lower edge.", "In r²SCAN+rVV10 it isn't a half-metal.", "The remaining notes are on the crystal's structure and ground state.", "The magnetic order is undecided, since a rougher run with opposed spins, which are slight within the atomic spheres, ended near or below parallel spins and wasn't followed up. DFT often gives a metal weak moments that the real one lacks, so this one's may not be real."]}, "run_times": {"this_property": ["HSE06 single point with band energies (7 atoms, 108 k-points, bands at 9 k-points, spin-polarised): 26 s on 16 vCPUs (AMD EPYC).", "PBEsol+U single point (7 atoms, 3×3×3 k-mesh, spin-polarised): 7 s on 4 vCPUs (Intel Xeon).", "HSE06 single point (7 atoms, 108 k-points, spin-polarised): 19 s on 16 vCPUs (AMD EPYC).", "Together these used 12 vCPU-minutes."]}}